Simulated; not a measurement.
{"formula": "Co2AuAl3", "space_group": "P4/mmm", "property": "magnetic moments under pressure", "method": {"name": "r²SCAN, from cells of slightly less and more volume with the shape and atoms relaxed, at 0 K", "program": "dft", "known_error": "In our tests of r²SCAN on three strongly magnetic metals, the net moment's fall with pressure was within 12% of the measured one in two of them, but three times too small in YFe₂, and in 29 crystals whose d ln m/d ln V was 1 or more, another meta-GGA found no magnetic order in half, and typically differed by a factor of two in the rest."}, "notes": ["The values leave out spin–orbit coupling.", "The remaining notes are on the crystal's structure and ground state.", "r²SCAN puts the magnetic metals Cr, Fe and Co too low in energy beside many of their compounds, so one that has been made can seem unstable, most of all where that element is among its competing phases.", "r²SCAN can give a metal moments that are too large, or that the real one lacks, and can choose the wrong order."], "caution": "The crystal's structure or ground state is in some doubt; see the notes after the results.", "values": {"log_moment_slope_with_log_volume": 1.39, "hydrostatic_bulk_modulus_GPa": 163}, "structure": {"cell": {"a": 2.955, "c": 8.929}, "sites": [["Co", "2g", 0, 0, 0.3399], ["Au", "1a", 0, 0, 0], ["Al", "1d", 0.5, 0.5, 0.5], ["Al", "2h", 0.5, 0.5, 0.1982]], "relaxed_in": "r²SCAN", "starting_structure": "a calculated one from the Alexandria database"}, "ground_state": {"method": "r²SCAN", "program": "dft", "energy_above_hull_meV_per_atom": 51, "magnetic_order": "ferromagnetic", "kind_of_order_is_decided_in_this_method": false}, "notes_on_the_results": {"notes": ["With 2% less and more volume (steps of 0.02 in ln V), and the shape and atoms relaxed, in the same magnetic order, the pressure changes by +3.42 and −3.10 GPa, which is a bulk modulus of 163 GPa. Each 1% of volume changes a by 0.31% and c by 0.38%.", "The integral of the spin density's size, which is 0.38 μB per atom, changes by −2.70% when squeezed and by +2.85% when stretched, so d ln m/d ln V is 1.39. The net moment changes by −0.039 and +0.044 μB per formula unit.", "The remaining notes are on the crystal's structure and ground state.", "The magnetic order is undecided, since the lowest states are too close to rank with confidence."]}, "run_times": {"this_property": ["r²SCAN relaxation in a fixed cell, 7 runs (6 atoms, 1,152 k-points, spin-polarised): from 14 s (1 step) to 23 s (4 steps) on 16 vCPUs (Intel Xeon), summing to 2.0 min."]}}